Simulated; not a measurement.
{"formula": "Cu2HgSiTe2Se2", "space_group": "C2", "property": "point defect", "of": {"defect": "Mn on Cu's site"}, "method": {"name": "DD-RSH-CAM supercell at one k-point, with the atoms held where r²SCAN+rVV10 left them after a search in PBEsol, and corrected for its size", "program": "VASP 6.6.1, with our DFT code for the band gap and the permittivities, and pydefect 0.10.1 for the correction", "known_error": "Only four levels of V to Ni in semiconductors were checked, which were 0.5 eV from measured ones on average and up to 1.2."}, "notes": ["Those differ slightly, which adds to the error of any difference between the runs, and can by itself fail a check.", "Where Mn has a partly filled d or f shell, its levels are less sure, since its structures and spins come from semilocal functionals, and a hybrid too can misplace such a shell.", "Only the nearest neighbours are listed, so longer bonds may be left out.", "The remaining notes are on the crystal's structure and ground state.", "r²SCAN+rVV10 puts Cu's and Ag's filled d levels too high, so such a compound's gap is typically 0.6 to 1.1 eV too narrow, and can close."], "caution": "Some of these results are doubtful; see the notes after them.", "values": {"host_band_gap_eV": 1.09, "stable_charges": [1, 0], "further_charges_may_be_stable": true, "transition_levels": [{"charges": "+1/0", "above_valence_band_eV": null, "below_conduction_band_eV": null}]}, "structure": {"cell": {"a": 12.661, "b": 5.932, "c": 5.909, "beta": 116.7}, "sites": [["Cu", "4c", 0.2499, 0, 0.2774], ["Hg", "2a", 0, 0.507, 0], ["Si", "2b", 0, 0.0332, 0.5], ["Te", "4c", 0.1391, 0.7859, 0.8607], ["Se", "4c", 0.1297, 0.2366, 0.4011]], "relaxed_in": "r²SCAN+rVV10", "starting_structure": "a calculated one from the Open Quantum Materials Database"}, "ground_state": {"method": "r²SCAN+rVV10", "program": "our DFT code", "energy_above_hull_meV_per_atom": 31, "magnetic_order": "none"}, "notes_on_the_results": {"notes": ["Charges from +4 to −2 were calculated, in a supercell of 48 atoms whose images lie 11.0 Å apart. There, at one mean-value k-point, away from Γ, VASP relaxed 40 defect structures with PBEsol, and then, with r²SCAN+rVV10, the best at each charge that the defect held. A relaxation stops, often at its first step in the second functional, once it is predicted to gain under 4 meV more in the first or 8 meV in the second, and that gain is counted. One that runs out of steps may have up to 50 meV left. The size correction (after Kumagai and Oba) uses a static permittivity of 12.4 to 15.8 by axis, from our DFT code's perturbation theory with r²SCAN. That functional gives this crystal a direct gap of only 0.25 eV, so the permittivity is a rough one, from a coarse k-mesh that avoids the points of high symmetry.", "VASP then ran DD-RSH-CAM on five of the defect's structures and on the perfect cell, with the atoms held. Those are the states that were stable in r²SCAN or might become so, with any other spin that lay lowest in PBEsol but that neither of the two could hold, and the hybrid hasn't tested any other charge. The valence-band top is the perfect cell's highest level, moved by r²SCAN's step from its k-point to the true top, and the gap of 1.1 eV is DD-RSH-CAM's by our DFT code. These values leave out spin–orbit coupling, which narrows the ground state's gap by 0.06 eV. DD-RSH-CAM's share of exact exchange falls from 100% at short range to 8% at long range, which is the inverse of the crystal's electronic permittivity, and is half way between at 0.4 Å. In our tests DD-RSH-CAM gives Cu₂O its measured gap, but makes those of CuCl, CuBr and CuI 0.5 to 0.8 eV too wide.", "As the Fermi level rises through the gap, the defect's charge goes from +1 to 0. (+1/0) isn't settled: at a charge of 0, a further electron may well be held like the one before it, but this method can't show by how much. It isn't known whether the defect can turn negative.", "Counting from the valence-band top, the study from r²SCAN+rVV10's energies, in HSE06's gap of 0.8 eV, has (+1/0) not settled.", "At a charge of +1, with five unpaired electrons and 97% of the atoms' spin on one Mn, it has 2 Se at 2.52 Å and 2 Te at 2.73 Å, where Cu had 2 Se at 2.41 Å and 2 Te at 2.56 Å.", "In DD-RSH-CAM some of the charge is in a band at a charge of +4, +3, +2 and 0, so those are left out.", "These further numbers aren't settled. A state at a charge of 0 isn't counted, since some of the charge is in a band. If it is counted, then by DD-RSH-CAM's own states, at +4, +3, +2, +1 and 0, (+1/0) lies 0.39 eV inside the conduction band. The energy of so spread an electron depends on the cell. At its one k-point, the perfect crystal's lowest empty level lies 0.69 eV above the conduction-band bottom, and the electron gains up to 0.14 eV by exchange with itself."]}, "run_times": {"this_property": ["Our DFT code, r²SCAN DFPT permittivity and Born charges with their ground state (8 atoms, 200 k-points, 9×9×9 k-mesh for the density and further k-points of its own for the field's response): 2.8 min on 16 vCPUs (AMD EPYC).", "Our DFT code, RPA@r²SCAN dielectric matrix at one q-point with its ground state (8 atoms, 4 k-points, 827 empty bands, 150 eV screening cutoff): 37 s on 16 vCPUs (AMD EPYC).", "Our DFT code, DD-RSH-CAM single point (8 atoms, 75 k-points): 2.2 min on 16 vCPUs (AMD EPYC).", "Our DFT code, DD-RSH-CAM's screened stand-in single point with band energies (8 atoms, 75 k-points, bands at 1 k-point): 2.5 min on 16 vCPUs (AMD EPYC).", "Our DFT code, r²SCAN single point, 2 runs (8 atoms): 9 s (48 k-points) and 23 s (200 k-points) on 4 vCPUs (AMD EPYC).", "Our DFT code, r²SCAN single point with band energies (8 atoms, 135 k-points, bands at 172 k-points): 20 s on 16 vCPUs (AMD EPYC).", "Our DFT code, r²SCAN single point with band energies (8 atoms, 135 k-points, bands at 5 k-points): 14 s on 4 vCPUs (AMD EPYC).", "Our DFT code, HSE06 single point with band energies, 2 runs (8 atoms, 75 k-points): 95 s (bands at 1 k-point) and 2.4 min (bands at 5 k-points) on 16 vCPUs (AMD EPYC).", "Our DFT code, HSE06 single point (8 atoms, 75 k-points): 59 s on 16 vCPUs (AMD EPYC).", "Our DFT code, r²SCAN single point with band energies (8 atoms, 5×5×5 k-mesh, bands at 4 k-points): 13 s on 4 vCPUs (AMD EPYC 9R45).", "Our DFT code, r²SCAN DFPT permittivity and Born charges with their ground state (8 atoms, 50 k-points): 7.2 min on 4 vCPUs (AMD EPYC 9R45).", "Our DFT code, r²SCAN DFPT Γ-point phonons with their ground state (8 atoms, 50 k-points): 57 min on 4 vCPUs (Intel Xeon 6975P-C).", "pydefect, finite-size charge corrections, 48 runs: 2 to 3 s each on 4 vCPUs, summing to 1.8 min.", "Its runs, timed or not, include those on the perfect crystal, and the semilocal search for the defect's structures."]}}